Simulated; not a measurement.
{"formula": "CdSiO3", "space_group": "P2_1/c", "property": "relaxed structure and ground state", "method": {"name": "MS2", "program": "VASP 6.6.1", "in_general": "The crystal is relaxed with density functional theory in VASP, a plane-wave PAW code, using MS2, a meta-GGA functional, with spin. DFT starts from a learned potential's guess (PET-MAD or PET-OMat) where that lies near the starting structure, and from the starting structure too where the guess goes far. A few collinear magnetic orders are tried wherever a moment survives, and the relaxation keeps the starting symmetry unless such an order lowers it. All this is at 0 K, for perfectly ordered crystals, without zero-point energy, spin–orbit coupling, a Hubbard U or long-range dispersion forces. VASP gives the energies, forces and stresses, and our own optimiser moves the atoms and the cell, with the stress corrected for the finite cutoff. In our tests, runs on one structure settled in states up to 0.17 eV per atom apart, and volumes were up to 8% too small."}, "values": {"volume_Å3_per_atom": 12.7, "density_g_per_cm3": 4.93, "formation_energy_eV_per_atom": -2.151, "band_gap_eV": 2.91, "least_direct_gap_eV": 2.94, "magnetic_order": "none"}, "structure": {"cell": {"a": 6.981, "b": 7.274, "c": 15.061, "beta": 94.96}, "sites": [["Cd", "4e", 0.0118, 0.1237, 0.2485], ["Cd", "4e", 0.2505, 0.6276, 0.5994], ["Cd", "4e", 0.2539, 0.1206, 0.6019], ["Si", "4e", 0.2378, 0.1625, 0.9099], ["Si", "4e", 0.2384, 0.5892, 0.9105], ["Si", "4e", 0.4527, 0.6234, 0.3018], ["O", "4e", 0.0415, 0.1245, 0.8459], ["O", "4e", 0.0411, 0.6295, 0.8483], ["O", "4e", 0.2255, 0.1207, 0.0133], ["O", "4e", 0.2301, 0.6284, 0.015], ["O", "4e", 0.2993, 0.1238, 0.3997], ["O", "4e", 0.3043, 0.6241, 0.2136], ["O", "4e", 0.3178, 0.1251, 0.2037], ["O", "4e", 0.4147, 0.6982, 0.8671], ["O", "4e", 0.4154, 0.0561, 0.8658]], "relaxed_in": "MS2", "starting_structure": "a measured one from the Crystallography Open Database", "before_relaxation": {"space_group": "P2_1/c", "cell": {"a": 6.946, "b": 7.256, "c": 15.07, "beta": 94.79}, "sites": [["Cd", "4e", 0.0123, 0.1239, 0.2485], ["Cd", "4e", 0.2496, 0.6279, 0.5987], ["Cd", "4e", 0.2537, 0.1199, 0.6015], ["Si", "4e", 0.2385, 0.1612, 0.9101], ["Si", "4e", 0.2394, 0.5902, 0.9106], ["Si", "4e", 0.4539, 0.6233, 0.3014], ["O", "4e", 0.0431, 0.1232, 0.8463], ["O", "4e", 0.0428, 0.6305, 0.8491], ["O", "4e", 0.2259, 0.1201, 0.0132], ["O", "4e", 0.2314, 0.6289, 0.0148], ["O", "4e", 0.2977, 0.1239, 0.4004], ["O", "4e", 0.3046, 0.6241, 0.2141], ["O", "4e", 0.3173, 0.1255, 0.2045], ["O", "4e", 0.4158, 0.6982, 0.8667], ["O", "4e", 0.4167, 0.0551, 0.8659]]}}, "measured": ["Measured at an unlisted temperature: a = 6.946 Å, b = 7.256 Å, c = 15.070 Å and β = 94.79° (Weil, Acta Crystallographica E, 2005; COD 2206022). The relaxed volume is 0.7% larger. In the measured cell, the relaxed fractional coordinates put every atom within 0.02 Å of its measured place."], "notes_on_the_results": {"notes": ["Relaxed CdSiO₃: space group P2_1/c, 60 atoms in the primitive cell, 12.70 Å³ per atom, 4.93 g/cm³", "Neighbours: Cd1 has 7 O (6 at 2.30 to 2.37 and 1 at 2.90 Å). Cd2 and Cd3 have 6 O at 2.18 to 2.50 Å [CdO₆ octahedron, uneven bonds, angles 64 to 109°]. Si1, Si2 and Si3 have 4 O at 1.60 to 1.66 Å [SiO₄ tetrahedron, angles 101 to 122°]. O1, O2, O6 and O7 have 1 Si at 1.61 to 1.63 Å and 3 Cd at 2.25 to 2.50 Å. O3 and O4 have 1 Si at 1.60 to 1.61 Å and 2 Cd at 2.18 to 2.31 Å. O5 has 2 Si at 1.62 Å (146° apart) and 1 Cd at 2.90 Å. O8 and O9 have 2 Si at 1.65 to 1.66 Å (140 to 141° apart) and 1 Cd at 2.39 to 2.40 Å. The shortest Cd–Si distance is 3.04 Å, Si–Si 3.10 Å and Cd–Cd 3.44 Å.", "Formation energy: −2.151 eV per atom, from hcp Cd (space group P6_3/mmc), Si (space group Fd-3m) and O₂ molecules.", "Magnetism: no moments survive from a start with parallel spins.", "Band gap (MS2): 2.91 eV, indirect, from the zone-boundary point k = (0.5, 0, 0) to Γ. The least direct gap is 2.94 eV, at Γ. Here k is in the reciprocal axes of the conventional cell."]}, "run_times": {"this_calculation": ["The learned potential PET-MAD, first guess at the structure, which DFT may not use (60 atoms): 13 s on 4 vCPUs (Intel Xeon).", "VASP, MS2 single point, 2 runs (60 atoms): 11 min (8 k-points, spin-polarised, light settings) and 24 min (32 k-points) on 16 vCPUs.", "The learned potential PET-OMat, finite-difference Hessian to precondition DFT's relaxation (60 atoms): 17 s on 4 vCPUs (Intel Xeon).", "VASP, MS2 relaxation (60 atoms, 8 k-points, 3 steps): 21 min on 16 vCPUs (AMD EPYC).", "VASP, MS2 single point with band energies (60 atoms, 18 k-points, bands at 81 k-points): 1.7 h on 16 vCPUs (AMD EPYC).", "Together these used 42 vCPU-hours."]}}